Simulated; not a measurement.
{"formula": "Ta2Co", "space_group": "I4/mcm", "property": "surface energy and work function", "of": {"face": "(1 1 0)", "terminations": ["2 Ta, with Ta at 1.39 Å beneath it as cut", "Ta, with 2 Co at 0.76 Å beneath it as cut"]}, "method": {"name": "r²SCAN on a slab", "program": "dft", "known_error": "In our r²SCAN tests, work functions were 0.2 eV too low on average and up to 0.7 (37 faces of 16 crystals), and five elements' mean surface energies within 21% of measurement; compounds' are untested."}, "notes": ["The slab has no spin, so any moment that Co would take up at the face is left out.", "The surface stress is rough: in our test on one face of a metal, it went from 0.8 to 1.9 N/m with the mesh and the thickness.", "The cut breaks 42.2 Ta–Ta (2.77 to 3.22 Å) and 18.7 Ta–Co (2.60 Å) bonds per nm², for the two new faces together.", "The slab's two sides differ, so its energy and stress are their means, and any pair of numbers is in the order of the terminations.", "The slab is bare and stoichiometric. A learned potential (PET-OMat) chose its cut and starting positions, from which r²SCAN relaxed it, with its middle held. A reconstruction may have been missed, and no other thickness was tried.", "The values leave out spin–orbit coupling."], "values": {"mean_surface_energy_J_per_m2": 3.01, "work_function_eV": [3.85, 3.96], "mean_tensile_surface_stress_averaged_over_directions_N_per_m": 2.8, "outer_atoms_move_out_from_slab_middle_A": [{"Ta": -0.17}, {"Ta": -0.23}]}, "structure": {"cell": {"a": 6.079, "c": 4.965}, "sites": [["Ta", "8h", 0.1614, 0.6614, 0], ["Co", "4a", 0, 0, 0.25]], "relaxed_in": "r²SCAN", "starting_structure": "a measured one from the Crystallography Open Database", "slab": {"atoms": 24, "thickness_A": 17.2, "surface_cell": {"a": 4.97, "b": 4.96, "gamma": 60.0}}}, "ground_state": {"method": "r²SCAN", "program": "dft", "energy_above_hull_meV_per_atom": 0, "magnetic_order": "none"}, "run_times": {"this_property": ["The learned potential PET-OMat, first guess at the structure, which DFT may not use (6 atoms): 12 s on 4 vCPUs (AMD EPYC).", "The learned potential PET-OMat, screening and relaxations of candidate slabs, 3 runs (at most 112 atoms): from 31 s (1 face) to 2.2 min (13 faces) on 16 vCPUs (AMD EPYC), summing to 3.5 min.", "r²SCAN relaxation in a fixed cell, 3 runs (cell with vacuum): from 2.2 min (24 atoms, 64 k-points, 5 steps) to 4.9 min (24 atoms, 64 k-points, 6 steps) on 16 vCPUs, summing to 10 min.", "r²SCAN single point, 3 runs (cell with vacuum): from 40 s (24 atoms, 121 k-points) to 2.0 min (30 atoms, 77 k-points) on 16 vCPUs, summing to 3.4 min.", "r²SCAN single point, 3 runs (6 atoms): from 79 s (1,936 k-points) to 2.7 min (2,156 k-points) on 4 vCPUs (Intel Xeon), summing to 5.3 min.", "Together these used 5.0 vCPU-hours.", "These runs were for 3 cuts of its faces together."]}}